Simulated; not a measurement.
{"formula": "YScCTe", "space_group": "P-3m1", "property": "electric field gradients and quadrupole couplings", "method": {"name": "r²SCAN", "program": "dft", "known_error": "In our tests on 74 crystals, 83 quadrupole couplings of various elements lay typically 10% from the measured ones, and within 25% four times in five, though small ones can be far off."}, "notes": ["The gradients are for atoms at rest. Vzz is the tensor's principal value of largest size. A coupling is the size of eQVzz/h, for the isotope's tabulated quadrupole moment Q (Stone, IAEA, INDC(NDS)-0833, 2021). A site's number counts its element's sites in the structure's order.", "Spin–orbit coupling is left out, which can move the gradients at and beside Te. In our tests it moved some heavy elements' by next to nothing, and Bi's in Bi₂Se₃ by over half."], "structure": {"cell": {"a": 3.729, "c": 13.513}, "sites": [["Y", "2d", "1/3", "2/3", 0.0982], ["Sc", "2d", "1/3", "2/3", 0.4138], ["C", "1a", 0, 0, 0], ["C", "1b", 0, 0, 0.5], ["Te", "2d", "1/3", "2/3", 0.7356]], "relaxed_in": "r²SCAN", "starting_structure": "a calculated one from the Open Quantum Materials Database"}, "values": {"sites": {"Y": {"Vzz_1e21_V_per_m2": 1.39, "asymmetry": 0.0}, "Sc": {"Vzz_1e21_V_per_m2": 0.79, "asymmetry": 0.0, "Vzz_axis": "along c", "isotope": "45Sc", "quadrupole_coupling_size_MHz": 4.2, "highest_NQR_line_MHz": 0.901}, "C1": {"Vzz_1e21_V_per_m2": 0.45, "asymmetry": 0.0}, "C2": {"Vzz_1e21_V_per_m2": 0.13, "asymmetry": 0.0}, "Te": {"Vzz_1e21_V_per_m2": 8.26, "asymmetry": 0.0}}}, "ground_state": {"method": "r²SCAN", "program": "dft", "energy_above_hull_meV_per_atom": 66, "magnetic_order": "none"}, "notes_on_the_results": {"notes": ["At Y, C1, C2 and Te, a coarser mesh of k-points may change the gradient by up to a quarter, or by 0.04 × 10²¹ V/m² where it is small."]}, "run_times": {"this_property": ["r²SCAN single point with electric field gradients, 2 runs (8 atoms): 13 s (1,445 k-points) and 20 s (2,904 k-points) on 16 vCPUs (Intel Xeon)."]}}